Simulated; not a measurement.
{"film": "amorphous In–Ga–Zn oxide (In:Ga:Zn = 2:3:1)", "defect": "one H in an oxygen vacancy", "method": "Plane-wave PAW DFT in VASP 6.6.1, with the potentials In_d, Ga_d_GW, Zn, O and H, at 450 eV, in a periodic amorphous cell of about 72 metal atoms, made self-consistent at the one k-point (¼, ¼, ¼). Each run begins with a rough one in PBEsol, which in a charged cell gives a BRMIX warning, as it starts from neutral atoms. Every run is a single point at a structure that r²SCAN relaxed in our DFT code, in a cell that a learned potential had quenched. A defect's structure is a minimum from a search about one site. It needn't be the lowest there, nor its charge the stable one. The cell has one defect for about 100 O, and a uniform background cancels any charge. Its O are matched to the perfect film's by the least movement, which also names any vacant site, and a distance from the defect is from the nearest of that site and its H. r²SCAN and LAK are meta-GGAs, and HSE06 is a screened hybrid. A shift is a core electron's binding energy, as XPS sees it, less its element's mean in the perfect cell. An initial-state shift has no hole, and is that of the depth of r²SCAN's 1s level, for the metals too. A shift with the hole comes from the cost in total energy of taking an electron from one atom's O 1s, In 3d, Ga 2p or Zn 2p shell and out of the cell, while the valence electrons relax, without spin, and the atoms and the other core electrons are held. That cost less the 1s level's depth is set against its mean over eight O, or two atoms of that metal, drawn at random from the perfect cell, and the difference is added to the initial-state shift. A defect's cell is aligned with the perfect one on the levels of the half of the atoms that lie furthest from the defect. The atoms described are any hydroxyl's O, the nearest metal to any H on metal and, where electrons are trapped, the nearby metal or pair of metals whose spheres gain most s electrons in r²SCAN. Beside an H, those must also match the metals that hold the electrons in our DFT code. If that leaves no O or no metal, the most changed one is added, which is that within 4 Å whose 1s level the defect moves most, up or down. In, Ga and Zn count as bonded to O within 2.65, 2.35 and 2.5 Å, and to H within 2.45, 2.2 and 2.25, and H to O within 1.3.", "film's_making": "The film is modelled by 8 cubic, periodic and stoichiometric cells of 174 atoms, with no surface and no hydrogen of their own. A learned potential cooled each from a melt, at 10 K/ps from 1,900 to 700 K, at no pressure. r²SCAN relaxed the cells to zero pressure, though a cube keeps a shear stress of about 1 GPa, and aged them: it put a vacancy (neutral, and +2) or a proton at each O, or a hydride beside each metal atom, relaxed, undid that and relaxed again, and kept any form that was over 0.04 eV lower with no O–O or metal–metal bond. A wider search can still find lower ones. A sputtered or ALD film isn't made so, and its structure may differ.", "known_errors": "An initial-state shift can have the wrong sign beside a defect: in our first 450 or so defects, r²SCAN's hole added 0.4 to 1.0 eV at a hydroxyl, and took 0.3 to 1.0 eV from a metal with trapped electrons, 0.2 ± 0.1 from a hydride's metal and 0.1 ± 0.2 from an O beside a vacancy. Beside a charged defect that was alone, with no free carriers, the shifts would be roughly 0.2 eV higher for each positive charge and lower for each negative one, which can be 100% of them, and that isn't added. The few drawn atoms leave the zero of the shifts with a hole unsure by about 0.04 eV, or 8% of a shift of 0.5 eV. In five defects' cells, a cutoff of 600 eV or four k-points moved r²SCAN's shifts by at most 0.01 eV, or 2% of their mean size. Between gases, such shifts were within about 5% of those of PySCF with all electrons, though each metal had only two or three gases. No larger cell was tried, and no second code has repeated a film.", "lab_check": "Against hydroxyls' measured O 1s shifts in eight crystalline hydroxides and oxyhydroxides, r²SCAN's were 14% (0.16 eV) off on average, mostly too small, which passes our bar of 25%. LAK's and HSE06's were 12% off. In amorphous InGaZnO₄, ZnGa₂O₄ and ZnAl₂O₄, seven separations of O 1s from a metal's line, less the same in that metal's own oxide, were 92% (0.23 eV) off in r²SCAN, which misses that bar, though the sources themselves scatter by 0.1 to 0.3 eV. The shifts of metal–metal bonds in GaSe and InSe had the right sign and were 33% too small, but are too few for a test. No shift at a vacancy or a hydride was checked.", "series": "XPS shifts: single H atoms in oxygen vacancies in amorphous In–Ga–Zn oxide (In:Ga:Zn = 2:3:1)", "cell": {"name": "cell 1, site 167", "atoms_with_no_defect": "In24 Ga36 Zn12 O102", "side_Å": 13.03, "film's_density_g/cm³": 5.81}, "charge": "−1", "hydrogen_is": "H on metal", "metals_about_the_vacant_site_in_the_perfect_film": "InGa2Zn", "atoms_within_4_Å_of_the_defect_or_described_below,_by_their_numbers_in_this_cell,_xyz_in_Å": "the vacant site: 2.54 -0.59 2.90; H 173: 0.00 0.00 0.00; Zn 70: 2.42 -1.48 1.76; Ga 56: -1.08 -1.06 -0.21; Ga 32: 4.04 -1.16 3.65; O 73: 1.16 0.20 1.97; Ga 49: 2.46 1.43 2.41; Ga 46: -0.13 1.70 1.24; O 100: 0.93 2.24 -0.29; O 114: -0.23 -1.94 -1.67; O 159: -1.50 0.53 2.05; Zn 68: -0.05 -0.47 3.31; In 3: 2.47 0.94 -0.92; O 109: 3.30 1.95 3.89; O 129: -2.80 -0.24 -0.34; O 83: 1.04 -2.87 2.08; O 103: 3.92 -0.59 5.51; O 139: 2.83 -1.01 -0.20; O 120: -1.65 2.53 0.51; O 161: 3.51 1.52 0.88; O 160: 4.10 -2.88 1.30; O 145: -1.72 -2.67 0.42; O 84: 5.77 -0.31 3.42; Ga 34: 1.04 -1.38 -2.89; Ga 55: -3.03 1.34 0.71; O 72: 0.04 0.13 5.09; O 112: 1.86 0.23 -2.87; O 122: -1.90 0.68 -2.80; O 81: 4.83 -2.95 3.96; O 171: 1.00 2.68 2.48; In 14: 3.04 1.35 5.95; Ga 50: -3.12 -0.44 -2.13; Zn 65: 0.00 -3.76 -0.86; Ga 53: 4.44 -1.90 -0.22; Zn 69: -0.89 -3.17 2.13", "about_this_form": ["A wider search in r²SCAN has since found a lower form at this site and charge.", "Its H is bonded as at charge +1, and metals nearby trap the two further electrons. Except in Ga-rich films with no In, such forms nearly always lie over their site's form at +1 in HSE06, even with the Fermi level at the conduction edge."], "atoms": [{"line": "O 1s of atom 83", "is": "the most changed O within 4 Å", "neighbours_(and_how_many_O_each_metal_has)": "Ga at 1.83 Å (4 O), Zn at 1.95 Å (4 O), Zn at 1.98 Å (4 O)", "from_the_defect_Å": 2.85, "in_the_perfect_film": "Ga at 1.88 Å (4 O), Zn at 1.96 Å (4 O), Zn at 2.09 Å (4 O), Zn at 2.11 Å (5 O)", "moved_from_there_Å": 0.25, "initial-state_shift_in_r²SCAN_eV": -0.34, "of_which_the_change_from_the_perfect_film_eV": -0.96, "shift_with_the_hole_eV": {"r²SCAN": -0.41, "LAK": -0.42, "HSE06": -0.46}}, {"line": "Ga 2p of atom 56", "is": "the nearest metal to an H on metal", "neighbours": "O at 1.84, 1.90 and 1.91 Å; H at 1.53 Å; nearest metal Ga at 2.87 Å", "from_the_defect_Å": 1.53, "in_the_perfect_film": "O at 1.88, 1.89, 1.94, 1.95 and 2.08 Å; nearest metal Ga at 2.94 Å", "moved_from_there_Å": 0.32, "initial-state_shift_in_r²SCAN_eV": 0.17, "of_which_the_change_from_the_perfect_film_eV": 0.14, "shift_with_the_hole_eV": {"r²SCAN": -0.02, "LAK": -0.01, "HSE06": -0.05}}, {"line": "Ga 2p of atom 32", "is": "a metal with a share of the trapped electrons", "neighbours": "O at 1.93, 1.95 and 1.99 Å; nearest metal Zn at 2.51 Å", "from_the_defect_Å": 1.77, "in_the_perfect_film": "O at 1.88, 1.89, 1.94, 1.99 and 2.11 Å; nearest metal Ga at 2.98 Å", "moved_from_there_Å": 0.22, "s_electrons_gained_in_r²SCAN": 0.21, "initial-state_shift_in_r²SCAN_eV": -0.44, "of_which_the_change_from_the_perfect_film_eV": -0.55, "shift_with_the_hole_eV": {"r²SCAN": -0.98, "LAK": -1.01, "HSE06": -1.07}}], "other_atoms_within_4_Å": {"columns": "the atom (and its neighbours), its distance from the defect in Å, its initial-state shift in r²SCAN, and the change in that from the perfect film, in eV", "rows": ["Zn 70 (4 O) 1.46 0.02 -0.38", "O 73 (Ga2Zn2, was InGa2Zn) 1.84 0.10 0.01", "Ga 49 (4 O) 2.08 -0.12 -0.23", "Ga 46 (5 O and 1 H, was 5 O) 2.10 0.16 0.34", "O 100 (InGa2) 2.45 -0.04 0.43", "O 114 (Ga2Zn) 2.57 0.05 0.28", "O 159 (InGa2Zn, was InGa3) 2.59 -0.32 -0.06", "Zn 68 (4 O, was 5 O) 2.63 0.23 -0.36", "In 3 (5 O, was 6 O) 2.80 0.01 0.05", "O 109 (In2Ga) 2.83 -0.25 0.02", "O 129 (Ga3) 2.83 0.49 0.28", "O 103 (InGa2) 2.95 -0.06 -0.02", "O 139 (InGaZn) 3.01 -0.50 -0.18", "O 120 (Ga2Zn) 3.06 -0.33 0.09", "O 161 (InGa2) 3.07 0.14 -0.10", "O 160 (Ga2Zn, was Ga3) 3.20 -0.62 -0.58", "O 145 (InGaZn2) 3.20 0.01 -0.03", "O 84 (InGaZn) 3.28 -0.09 -0.26", "Ga 34 (4 O) 3.37 -0.26 0.04", "Ga 55 (5 O) 3.39 0.30 0.38", "O 72 (Ga2Zn, was InGaZn) 3.40 -0.56 -0.09", "O 112 (In2GaZn, was InGaZn) 3.42 0.12 0.13", "O 122 (Ga2) 3.45 -0.59 0.13", "O 81 (Ga2Zn2) 3.46 -0.01 0.11", "O 171 (Ga3) 3.64 0.05 -0.44", "In 14 (6 O) 3.64 0.12 -0.05", "Ga 50 (4 O) 3.80 0.32 0.24", "Zn 65 (5 O) 3.86 0.02 0.10", "Ga 53 (5 O, was 4 O) 3.88 -0.09 -0.08", "Zn 69 (4 O) 3.92 -0.06 -0.23"]}, "initial-state_shifts_in_r²SCAN_of_the_cell's_101_O": {"mean_change_from_the_perfect_film_of_the_19_within_4_Å_eV": -0.07, "greatest_eV": {"here": 1.05, "at_the_same_sites_in_the_perfect_film": 1.22}, "number_over_+0.8_eV": {"here": 4, "at_the_same_sites_in_the_perfect_film": 3}}, "rough_addition_to_the_shifts_beside_the_defect_if_it_were_alone,_with_no_background_or_free_carriers,_as_a_point_charge_in_the_film's_calculated_static_permittivity_eV": -0.2, "mean_seconds_for_one_hole_on_16_vCPUs,_with_the_last_two_starting_from_r²SCAN's_orbitals": {"the start in PBEsol": 267, "r²SCAN": 502, "LAK": 464, "HSE06": 2921}, "run_times": ["r²SCAN ground state, with core levels and field gradients, in VASP, 2 runs (174 atoms): 530 to 783 s each on 16 vCPUs (AMD EPYC, Intel Xeon).", "single points with a core hole in r²SCAN, then LAK, then HSE06, in VASP, 3 runs (174 atoms): 3,097 to 5,223 s each on 16 vCPUs (Intel Xeon).", "LAK ground state, with core levels and field gradients, in VASP (174 atoms): 940 s on 16 vCPUs (AMD EPYC).", "HSE06 ground state, with core levels and field gradients, in VASP (174 atoms): 3,237 s on 16 vCPUs (AMD EPYC)."]}